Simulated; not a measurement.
{"material": "ScCo on α-Ga₂O₃(0001)", "family": "contacts to zinc oxide and gallium oxide", "design": {"semiconductor": "alpha-Ga2O3", "face": "(0001)", "contact": "ScCo"}, "name": "ScCo on α-Ga₂O₃(0001)", "semiconductor": "alpha-Ga2O3", "semiconductor_face": "(0001)", "contact": "ScCo", "contact_structure": "relaxed from COD 1523971", "contact_space_group": "Pm-3m", "spin": "none, so any magnetic order is left out", "terminating_element": null, "segregated_element": null, "method": "Periodic cells of alternating semiconductor and contact, each with two interfaces and its own orientation of the contact, which takes the strain. The learned potential PET-MAD chose each cell's endings and arrangement. Our DFT code then relaxed all but the semiconductor's middle in r²SCAN (PAW, 480 eV). A barrier joins r²SCAN's Fermi level to the bulk's HSE06 band edges through the electrostatic potential in that middle, with spin–orbit coupling in the valence edge. It and the interface energy are means of the cell's two interfaces. The interface energy is against the bulk semiconductor and the strained contact, whose strain energy is the learned potential's, at the chemical potentials given, which are in the middle of any range that is left free, and against the pure element for any added atoms. That with no reservoir has each cell at the potentials that favour it least, of those that the two crystals allow. A relaxation has settled once its forces are under 0.12 eV/Å and the next step promises under 0.03 eV, or once they are under 0.35 eV/Å and two steps have gained under 0.03 eV.", "check_against_measurements": {"summary": "This method failed its comparison with measurements on such contacts. Against published electron barriers of 28 contacts on ZnO and β-Ga₂O₃, it was 0.57 eV off (root mean square), and 0.28 eV too low on average. The difference between two contacts was 0.75 eV off, which is worse than the 0.25 eV of predicting none, as it makes barriers vary with the metal far more than measured ones do. Compounds and interface energies are unchecked. That comparison came before the search was made to favour stoichiometric faces, and a rerun of most of its cases was still worse than predicting none. The calculated gaps of ZnO and β-Ga₂O₃ are only 2.50 and 4.19 eV, against a measured 3.35 (as quoted in Allen's thesis, University of Canterbury, 2008) and 4.88 (as quoted by Mock et al., Physical Review B 96, 245205, 2017), so hole barriers are probably too low. So these values are this method's, and aren't known to be a real contact's.", "properties": {}}, "notes": ["every interface is clean and at 0 K; the search lets the outer 3 to 4 Å of each crystal mix, which for a reactive metal can take up most or all of the contact, as that may be only 11 Å thick", "the search is short and can miss the lowest arrangement, and the barriers have no image lowering or band bending", "the k-mesh is shifted to leave out the zone's centre, so states at a band's very edge aren't sampled; a negative barrier means that the Fermi level lies in the band, and its size is rough", "VASP supplied the band edges' small steps from the k-mesh to the true extrema, and the spin–orbit shift", "in choosing the cells, any more or less O than a stoichiometric face has was priced at whichever end of the semiconductor's range of chemical potentials favours it least"], "caution": "Some of these results are doubtful; see the notes after them.", "electron_barrier_eV": -0.14, "hole_barrier_eV": 4.77, "hse06_band_gap_eV": 4.62, "interface_energy_J_per_m2": -2.13, "interface_energy_with_no_reservoir_J_per_m2": -0.68, "values_are": "means over the cells", "cells_without_a_result": 0, "barrier_standard_error_eV": 0.35, "barrier_standard_error_is": "from the difference between a cell's two interfaces", "chemical_potentials_against_the_elements_eV": {"Ga": -2.59, "O": -1.72, "Sc": -0.32, "Co": -0.32}, "cells": [{"contact_face": "(111)", "contact_strains_percent": [-2.8, -2.8], "area_angstrom2": 64.5, "formula": "Co28Ga57O91Sc35", "electron_barrier_eV": -0.14, "hole_barrier_eV": 4.77, "interface_energy_J_per_m2": -2.13, "rough_electron_barriers_at_the_semiconductors_upper_and_lower_faces_from_the_field_in_its_middle_eV": [-0.49, 0.21], "depth_of_the_deepest_atom_whose_bonding_differs_from_the_bulks_angstrom": 5.2, "k_mesh": [4, 4, 1], "largest_force_eV_per_angstrom": 0.293, "relaxation_settled": true, "thickest_mixed_layer_angstrom": 2.5, "contact_atoms": 63, "contact_atoms_over_3.6_angstrom_from_the_semiconductors": 30, "structure_from_the_learned_potential": {"lattice_angstrom": [[0.0, 8.633, 0.0], [-7.476, -4.317, 0.0], [-3.49, -4.119, 38.374]], "species": ["Co", "Co", "Co", "Co", "Sc", "Sc", "Sc", "Sc", "Co", "Co", "Co", "Co", "Sc", "O", "O", "O", "Sc", "O", "Sc", "Sc", "Sc", "Sc", "O", "O", "O", "O", "O", "Ga", "Ga", "Ga", "Ga", "Ga", "Ga", "O", "O", "O", "O", "O", "O", "O", "O", "O", "Ga", "Ga", "Ga", "Ga", "Ga", "Ga", "O", "O", "O", "O", "O", "O", "O", "O", "O", "Ga", "Ga", "Ga", "Ga", "Ga", "Ga", "O", "O", "O", "O", "O", "O", "O", "O", "O", "Ga", "Ga", "Ga", "Ga", "Ga", "Ga", "O", "O", "O", "O", "O", "O", "O", "O", "O", "Ga", "Ga", "Ga", "Ga", "Ga", "Ga", "O", "O", "O", "O", "O", "O", "O", "O", "O", "Ga", "Ga", "Ga", "Ga", "Ga", "Ga", "O", "O", "O", "O", "O", "O", "O", "O", "O", "Ga", "Ga", "Ga", "Ga", "Ga", "Ga", "O", "O", "O", "O", "O", "O", "O", "O", "O", "Ga", "Ga", "Ga", "Ga", "Ga", "Ga", "O", "O", "O", "O", "O", "O", "O", "O", "O", "Ga", "Ga", "Ga", "Ga", "Ga", "Ga", "O", "O", "O", "O", "O", "O", "O", "Sc", "Sc", "Sc", "Sc", "Ga", "Sc", "O", "O", "O", "Ga", "Ga", "Co", "Co", "Co", "Co", "Sc", "Sc", "Sc", "Sc", "Co", "Co", "Co", "Co", "Sc", "Sc", "Sc", "Sc", "Co", "Co", "Co", "Co", "Sc", "Sc", "Sc", "Sc", "Co", "Co", "Co", "Co", "Sc", "Sc", "Sc", "Sc", "Co", "Co", "Co", "Co", "Sc", "Sc", "Sc", "Sc"], "cartesian_positions_angstrom": [[-0.476, 5.945, -14.456], [-4.21, -0.606, -14.284], [-4.157, 3.776, -14.258], [-0.44, 1.482, -14.203], [-6.756, -0.696, -13.299], [-2.953, 1.567, -13.257], [-2.948, 5.933, -13.259], [-6.458, 3.689, -12.977], [-1.479, -0.6, -12.777], [-5.413, -2.73, -12.755], [-1.708, 3.796, -12.509], [-0.346, 5.601, -12.269], [-4.287, -0.528, -11.523], [-2.568, -1.374, -11.431], [-4.203, 1.424, -11.387], [-6.104, -1.496, -11.251], [-3.562, 3.292, -10.909], [-5.609, 3.584, -10.892], [-6.178, 1.719, -10.525], [-0.591, 2.828, -10.364], [-1.647, 6.004, -10.246], [-5.515, 5.449, -10.17], [-3.412, 5.008, -9.658], [-7.467, -3.226, -9.52], [-2.625, 2.447, -9.146], [-0.088, 6.848, -9.08], [-0.757, 4.394, -9.018], [-5.075, -0.277, -8.315], [-2.513, 4.154, -8.146], [-0.033, 8.526, -8.115], [-0.063, 5.662, -7.532], [-5.093, -2.907, -7.532], [-2.603, 1.488, -7.525], [-1.733, -0.104, -7.229], [-1.825, 5.642, -6.872], [-4.008, 4.236, -6.809], [-6.525, -0.078, -6.831], [-4.304, 1.324, -6.84], [-6.751, 2.973, -6.737], [-6.886, -3.107, -6.656], [-1.75, 2.969, -6.703], [-4.251, -1.324, -6.729], [-0.029, 2.852, -5.869], [-2.505, -1.431, -5.948], [-5.001, 2.84, -5.905], [-4.984, -0.018, -5.358], [-7.408, -4.319, -5.199], [-2.526, 4.307, -5.294], [-3.224, -0.108, -4.577], [-0.776, 1.545, -4.486], [-3.484, 2.856, -4.516], [-5.69, 4.175, -4.497], [-3.256, 5.887, -4.529], [-5.977, -1.453, -4.528], [-0.768, 4.207, -4.54], [-5.758, 1.541, -4.545], [-0.988, 7.201, -4.583], [-2.492, 1.439, -3.657], [-4.984, -2.878, -3.657], [0.0, 5.755, -3.657], [0.0, 2.878, -3.064], [-2.492, -1.439, -3.064], [-4.984, 2.878, -3.064], [-6.72, 0.128, -2.24], [-1.736, 2.75, -2.24], [-6.498, -2.878, -2.24], [-1.736, 0.128, -2.24], [-4.228, -1.567, -2.24], [-1.513, 5.755, -2.24], [-4.228, 4.445, -2.24], [-6.72, 2.75, -2.24], [-4.005, 1.439, -2.24], [-4.984, 0.0, -1.417], [-7.476, -4.316, -1.417], [-2.492, 4.316, -1.417], [-2.492, 1.439, -0.823], [-4.984, 5.755, -0.823], [-7.476, 1.439, -0.823], [-0.757, 1.311, 0.0], [-5.741, -1.311, 0.0], [-0.979, 4.316, 0.0], [-3.249, 5.627, 0.0], [-0.757, 7.322, 0.0], [-3.471, 0.0, 0.0], [-5.741, 1.311, 0.0], [-3.249, 3.006, 0.0], [-5.963, 4.316, 0.0], [0.0, 2.878, 0.823], [-2.492, -1.439, 0.823], [-4.984, 2.878, 0.823], [-4.984, 0.0, 1.417], [-7.476, -4.316, 1.417], [-2.492, 4.316, 1.417], [-4.228, 1.567, 2.24], [-6.72, -0.128, 2.24], [-4.005, -1.439, 2.24], [-6.72, -2.75, 2.24], [-1.736, -0.128, 2.24], [-6.498, 2.878, 2.24], [-1.736, 5.884, 2.24], [-4.228, 4.188, 2.24], [-1.513, 2.878, 2.24], [-2.492, 1.439, 3.064], [-4.984, -2.878, 3.064], [0.0, 5.755, 3.064], [0.0, 2.878, 3.657], [-2.492, -1.439, 3.657], [-4.984, 2.878, 3.657], [-5.742, -1.574, 4.515], [-3.238, 0.12, 4.528], [-5.966, 1.457, 4.516], [-0.77, 7.066, 4.537], [-5.727, 4.436, 4.545], [-0.966, 1.442, 4.533], [-3.256, 2.748, 4.526], [-0.76, 4.44, 4.532], [-3.459, 5.754, 4.541], [-4.993, 0.006, 5.255], [-7.469, -4.319, 5.307], [-2.492, 4.304, 5.312], [-2.47, 1.437, 5.884], [-4.977, -2.874, 5.89], [-0.015, 5.758, 5.886], [-6.493, 0.01, 6.723], [-4.187, 1.321, 6.756], [-6.743, 3.007, 6.784], [-4.208, -1.345, 6.786], [-1.753, 2.988, 6.794], [-6.693, -2.989, 6.807], [-1.496, 0.021, 6.821], [-1.718, 5.639, 6.845], [-4.001, 4.33, 6.834], [-4.995, 2.868, 7.525], [-0.003, 2.907, 7.56], [-2.476, 7.203, 7.587], [-4.936, 0.008, 8.049], [-7.448, -4.297, 8.149], [-2.516, 4.312, 8.182], [-5.688, 1.562, 8.884], [-5.935, -1.324, 8.98], [-0.792, 4.146, 8.986], [-3.228, -0.19, 8.989], [-5.703, 4.165, 9.012], [-0.638, 1.549, 9.135], [-3.406, 2.87, 9.164], [-0.926, 7.233, 9.163], [-3.191, 5.84, 9.242], [-7.402, 1.388, 9.567], [-5.007, -2.836, 9.613], [-2.404, 1.394, 9.637], [-7.237, -1.318, 10.519], [-5.036, 2.86, 10.472], [-2.364, -1.239, 10.589], [-5.976, -2.618, 11.195], [-7.104, 0.53, 11.19], [-2.552, 0.568, 11.341], [-1.152, 2.851, 11.781], [-3.511, 4.02, 12.032], [-0.895, 6.989, 11.929], [-3.305, 6.61, 12.054], [-1.64, 4.958, 12.266], [-3.118, 2.131, 12.612], [-4.88, 5.39, 12.816], [-6.541, 2.069, 12.918], [-0.313, 2.085, 13.332], [-2.191, -0.817, 13.374], [-4.707, 1.2, 13.592], [-6.171, 3.84, 13.801], [-0.313, 5.107, 13.878], [-4.923, -0.483, 14.512], [-2.745, 4.019, 14.756], [-6.2, -2.235, 14.894], [-1.442, 6.185, 15.035], [-1.683, 1.865, 15.098], [-5.003, 4.065, 15.318], [-0.064, 8.34, 15.588], [-0.116, 4.003, 15.68], [-4.091, 1.796, 15.714], [-3.876, 6.151, 16.032], [-2.666, -0.321, 16.569], [-6.453, 1.832, 16.902], [-2.692, 3.92, 17.03], [-6.451, -2.616, 17.072], [-1.389, 6.154, 17.7], [-5.198, 3.905, 17.841], [-1.468, 1.748, 17.73], [-5.219, -0.351, 17.694], [-0.203, 8.268, 18.668], [-3.94, 6.1, 18.703], [-0.21, 3.932, 18.619], [-3.945, 1.753, 18.619], [-2.67, 3.947, 19.604], [-6.453, 1.762, 19.576], [-2.704, -0.39, 19.517], [-6.45, -2.526, 19.625], [-1.459, 6.11, 20.454], [-5.189, 3.944, 20.491], [-1.459, 1.76, 20.52], [-5.189, -0.389, 20.434], [-3.938, 1.767, 21.337], [-0.207, 3.926, 21.396], [-3.944, 6.105, 21.407], [-0.224, 8.251, 21.387], [-2.674, 3.899, 22.322], [-6.425, 1.776, 22.262], [-2.709, -0.369, 22.286], [-6.476, -2.523, 22.343], [-5.206, -0.386, 23.182], [-1.47, 1.77, 23.275], [-5.168, 3.954, 23.164], [-1.461, 6.048, 23.151]]}, "structure_relaxed_in_r2scan": {"lattice_angstrom": [[0.0, 8.633, 0.0], [-7.476, -4.317, 0.0], [-3.479, -3.896, 38.369]], "species": ["Co", "Co", "Co", "Co", "Sc", "Sc", "Sc", "Sc", "Co", "Co", "Co", "Co", "Sc", "O", "O", "O", "Sc", "O", "Sc", "Sc", "Sc", "Sc", "O", "O", "O", "O", "O", "Ga", "Ga", "Ga", "Ga", "Ga", "Ga", "O", "O", "O", "O", "O", "O", "O", "O", "O", "Ga", "Ga", "Ga", "Ga", "Ga", "Ga", "O", "O", "O", "O", "O", "O", "O", "O", "O", "Ga", "Ga", "Ga", "Ga", "Ga", "Ga", "O", "O", "O", "O", "O", "O", "O", "O", "O", "Ga", "Ga", "Ga", "Ga", "Ga", "Ga", "O", "O", "O", "O", "O", "O", "O", "O", "O", "Ga", "Ga", "Ga", "Ga", "Ga", "Ga", "O", "O", "O", "O", "O", "O", "O", "O", "O", "Ga", "Ga", "Ga", "Ga", "Ga", "Ga", "O", "O", "O", "O", "O", "O", "O", "O", "O", "Ga", "Ga", "Ga", "Ga", "Ga", "Ga", "O", "O", "O", "O", "O", "O", "O", "O", "O", "Ga", "Ga", "Ga", "Ga", "Ga", "Ga", "O", "O", "O", "O", "O", "O", "O", "O", "O", "Ga", "Ga", "Ga", "Ga", "Ga", "Ga", "O", "O", "O", "O", "O", "O", "O", "Sc", "Sc", "Sc", "Sc", "Ga", "Sc", "O", "O", "O", "Ga", "Ga", "Co", "Co", "Co", "Co", "Sc", "Sc", "Sc", "Sc", "Co", "Co", "Co", "Co", "Sc", "Sc", "Sc", "Sc", "Co", "Co", "Co", "Co", "Sc", "Sc", "Sc", "Sc", "Co", "Co", "Co", "Co", "Sc", "Sc", "Sc", "Sc", "Co", "Co", "Co", "Co", "Sc", "Sc", "Sc", "Sc"], "cartesian_positions_angstrom": [[-0.493, 5.684, -14.438], [-4.218, -0.835, -14.318], [-4.168, 3.563, -14.356], [-0.491, 1.256, -14.38], [-6.794, -1.036, -13.372], [-2.954, 1.48, -13.286], [-2.924, 5.748, -13.264], [-6.654, 3.487, -13.283], [-1.695, -0.745, -12.778], [-5.297, -3.163, -12.706], [-1.68, 3.688, -12.562], [-0.286, 5.434, -12.19], [-4.447, -0.518, -11.663], [-2.79, -1.503, -11.426], [-4.216, 1.452, -11.445], [-6.079, -1.791, -11.455], [-3.52, 3.28, -10.909], [-5.571, 3.836, -11.333], [-6.16, 1.956, -10.632], [-0.434, 2.974, -10.356], [-1.661, 6.037, -10.239], [-5.551, 5.423, -10.081], [-3.439, 5.014, -9.6], [-7.576, -3.155, -9.567], [-2.736, 2.452, -9.078], [-0.084, 6.899, -9.106], [-0.84, 4.442, -8.941], [-5.33, -0.476, -8.472], [-2.551, 4.132, -8.119], [0.178, 8.581, -8.158], [-0.044, 5.688, -7.572], [-5.122, -2.966, -7.469], [-2.596, 1.444, -7.521], [-1.617, -0.08, -7.165], [-1.785, 5.646, -6.801], [-3.99, 4.263, -6.722], [-6.539, -0.081, -6.816], [-4.251, 1.32, -6.723], [-6.747, 2.952, -6.667], [-6.85, -3.048, -6.555], [-1.767, 2.956, -6.658], [-4.236, -1.365, -6.726], [-0.046, 2.879, -5.848], [-2.488, -1.417, -5.975], [-4.994, 2.825, -5.888], [-4.966, -0.02, -5.423], [-7.422, -4.327, -5.224], [-2.526, 4.32, -5.29], [-3.218, -0.122, -4.541], [-0.775, 1.54, -4.435], [-3.479, 2.876, -4.449], [-5.709, 4.171, -4.453], [-3.248, 5.885, -4.475], [-5.966, -1.425, -4.48], [-0.775, 4.202, -4.492], [-5.749, 1.529, -4.495], [-0.989, 7.207, -4.524], [-2.492, 1.439, -3.657], [-4.984, -2.878, -3.657], [0.0, 5.755, -3.657], [0.0, 2.878, -3.064], [-2.492, -1.439, -3.064], [-4.984, 2.878, -3.064], [-6.72, 0.128, -2.24], [-1.736, 2.75, -2.24], [-6.498, -2.878, -2.24], [-1.736, 0.128, -2.24], [-4.228, -1.567, -2.24], [-1.513, 5.755, -2.24], [-4.228, 4.445, -2.24], [-6.72, 2.75, -2.24], [-4.005, 1.439, -2.24], [-4.984, 0.0, -1.417], [-7.476, -4.316, -1.417], [-2.492, 4.316, -1.417], [-2.492, 1.439, -0.823], [-4.984, 5.755, -0.823], [-7.476, 1.439, -0.823], [-0.757, 1.311, 0.0], [-5.741, -1.311, 0.0], [-0.979, 4.316, 0.0], [-3.249, 5.627, 0.0], [-0.757, 7.322, 0.0], [-3.471, 0.0, 0.0], [-5.741, 1.311, 0.0], [-3.249, 3.006, 0.0], [-5.963, 4.316, 0.0], [0.0, 2.878, 0.823], [-2.492, -1.439, 0.823], [-4.984, 2.878, 0.823], [-4.984, 0.0, 1.417], [-7.476, -4.316, 1.417], [-2.492, 4.316, 1.417], [-4.228, 1.567, 2.24], [-6.72, -0.128, 2.24], [-4.005, -1.439, 2.24], [-6.72, -2.75, 2.24], [-1.736, -0.128, 2.24], [-6.498, 2.878, 2.24], [-1.736, 5.884, 2.24], [-4.228, 4.188, 2.24], [-1.513, 2.878, 2.24], [-2.492, 1.439, 3.064], [-4.984, -2.878, 3.064], [0.0, 5.755, 3.064], [0.0, 2.878, 3.657], [-2.492, -1.439, 3.657], [-4.984, 2.878, 3.657], [-5.735, -1.574, 4.476], [-3.241, 0.125, 4.488], [-5.967, 1.45, 4.477], [-0.759, 7.07, 4.502], [-5.734, 4.443, 4.507], [-0.97, 1.434, 4.502], [-3.245, 2.751, 4.485], [-0.764, 4.447, 4.491], [-3.464, 5.75, 4.5], [-4.991, 0.005, 5.264], [-7.468, -4.32, 5.327], [-2.49, 4.308, 5.318], [-2.469, 1.433, 5.89], [-4.977, -2.878, 5.896], [-0.005, 5.768, 5.899], [-6.496, -0.005, 6.664], [-4.196, 1.328, 6.699], [-6.725, 3.024, 6.757], [-4.206, -1.329, 6.734], [-1.739, 2.998, 6.747], [-6.704, -2.981, 6.766], [-1.496, 0.004, 6.783], [-1.724, 5.653, 6.784], [-3.996, 4.321, 6.775], [-4.973, 2.871, 7.588], [-0.002, 2.919, 7.574], [-2.487, 7.195, 7.617], [-4.936, 0.022, 8.04], [-7.449, -4.285, 8.158], [-2.5, 4.32, 8.171], [-5.703, 1.544, 8.822], [-5.944, -1.316, 8.939], [-0.772, 4.202, 8.941], [-3.229, -0.16, 8.937], [-5.698, 4.213, 8.989], [-0.676, 1.574, 9.064], [-3.437, 2.884, 9.072], [-0.925, 7.25, 9.158], [-3.201, 5.868, 9.105], [-7.354, 1.432, 9.617], [-4.981, -2.791, 9.598], [-2.438, 1.436, 9.623], [-7.232, -1.293, 10.551], [-5.074, 3.035, 10.613], [-2.314, -1.174, 10.654], [-5.979, -2.607, 11.143], [-7.125, 0.521, 11.196], [-2.616, 0.606, 11.29], [-1.229, 2.852, 11.698], [-3.687, 3.973, 11.748], [-0.93, 6.992, 11.951], [-3.328, 6.571, 11.982], [-1.714, 4.947, 12.237], [-3.171, 2.126, 12.632], [-4.915, 5.42, 12.83], [-6.619, 2.063, 12.989], [-0.387, 2.028, 13.296], [-2.278, -0.857, 13.495], [-4.744, 1.204, 13.548], [-6.199, 3.884, 13.783], [-0.391, 5.05, 13.831], [-4.959, -0.469, 14.564], [-2.774, 4.003, 14.688], [-6.215, -2.262, 14.815], [-1.424, 6.174, 15.015], [-1.736, 1.815, 15.06], [-5.022, 4.02, 15.254], [-0.092, 8.317, 15.582], [-0.146, 3.947, 15.639], [-4.101, 1.798, 15.706], [-3.89, 6.104, 15.979], [-2.675, -0.372, 16.605], [-6.469, 1.809, 16.856], [-2.714, 3.88, 16.971], [-6.442, -2.656, 17.018], [-1.401, 6.101, 17.666], [-5.223, 3.893, 17.801], [-1.476, 1.73, 17.687], [-5.244, -0.388, 17.639], [-0.226, 8.244, 18.62], [-3.955, 6.063, 18.652], [-0.233, 3.892, 18.598], [-3.962, 1.738, 18.584], [-2.689, 3.914, 19.558], [-6.461, 1.732, 19.528], [-2.724, -0.418, 19.454], [-6.464, -2.548, 19.578], [-1.47, 6.078, 20.409], [-5.209, 3.909, 20.449], [-1.476, 1.738, 20.46], [-5.201, -0.408, 20.393], [-3.938, 1.747, 21.304], [-0.23, 3.896, 21.364], [-3.954, 6.076, 21.35], [-0.243, 8.233, 21.328], [-2.704, 3.887, 22.27], [-6.429, 1.774, 22.2], [-2.718, -0.402, 22.234], [-6.48, -2.551, 22.283], [-5.225, -0.372, 23.12], [-1.471, 1.716, 23.262], [-5.216, 3.928, 23.118], [-1.43, 6.047, 23.116]]}}], "notes_on_the_results": {"notes": ["in cell 1 one or more of the contact's atoms have at least four O neighbours, as in their oxide, which the mixed layer's thickness can miss; the barrier is that of this reacted interface", "in cell 1 the two interfaces together hold much more O than the semiconductor's formula gives, as the search could add and remove atoms; a real contact with less O to draw on could have another barrier", "at electron barriers under 0.27 eV the Fermi level is inside r²SCAN's own conduction band, whose electrons may hold the barrier up", "in its cell the two crystals have mixed, so the interface isn't abrupt: the barrier there is that of the mixed layer found, and not of the contact's own crystal and face, and the interface energy includes the heat of that reaction, as far as this thin cell and short search let it go", "the search could add or remove atoms at the chemical potentials given, as if from a reservoir, and the interface energy includes what that gained; had the two crystals been their only source, with pure elements left over, the same cells would give −0.68 J/m², or less if those elements reacted in turn"]}, "run_times": ["structure search with the learned potential PET-MAD (211 atoms): 1,115 s on 16 vCPUs (AMD EPYC).", "r²SCAN relaxation in our DFT code (211 atoms): 2,468 s on 16 vCPUs (Intel Xeon).", "r²SCAN single point in our DFT code (211 atoms): 4,409 s on 16 vCPUs (Intel Xeon)."]}